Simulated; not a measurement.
{"formula": "In2ThBr6", "space_group": "C2/c", "property": "lattice thermal conductivity", "of": {"temperature_K": 300}, "method": {"name": "harmonic phonons by finite displacements in r²SCAN+rVV10", "program": "Our DFT code for the forces and phonopy 4.13 for the interpolation, with our own scripts for the force constants and sums", "known_error": "In our tests of r²SCAN, 11 of 136 crystals with a measured structure had an imaginary mode, and in 7 crystals whose lowest mode was at 20i to 73i cm⁻¹, VASP's lay within 9 cm⁻¹ of it."}, "notes": ["Wavevectors q are in the reciprocal axes of the conventional cell.", "The vibrations are calculated without spin–orbit coupling, which can shift them with such heavy atoms.", "The remaining notes are on the crystal's structure and ground state.", "The gap of a halide in r²SCAN+rVV10 is typically 25 to 35% too narrow, by our tests."], "caution": "The crystal's structure or ground state is in some doubt; see the notes after the results.", "structure": {"cell": {"a": 8.81, "b": 14.362, "c": 9.014, "beta": 92.97}, "sites": [["In", "8f", 0.0038, 0.1522, 0.0067], ["Th", "4e", 0, 0.441, 0.25], ["Br", "8f", 0.037, 0.3832, 0.9437], ["Br", "8f", 0.1931, 0.0077, 0.2753], ["Br", "8f", 0.2023, 0.2745, 0.2858]], "relaxed_in": "r²SCAN+rVV10", "starting_structure": "a calculated one from the Materials Project"}, "values": {"conductivity_W_per_m_K": null}, "ground_state": {"method": "r²SCAN+rVV10", "program": "our DFT code", "energy_above_hull_meV_per_atom": 0, "magnetic_order": "none"}, "notes_on_the_results": {"notes": ["No conductivity was calculated, since the Boltzmann equation needs every phonon to be real.", "There are imaginary modes at 2 of the 6 wavevectors that were calculated. The lowest calculated mode is 12i cm⁻¹ at q = (1/2, 1/2, 0). It has 64% of its kinetic energy on In and 36% on Br, and moves the atoms mostly along c. In moves furthest. So the crystal would probably distort at 0 K, unless zero-point motion prevents it. Heat can make such a structure stable, which harmonic phonons can't show.", "The remaining notes are on the crystal's structure and ground state.", "Learned potentials relaxed some other structures of this formula and put them higher, and DFT didn't calculate them, so one may still be lower."]}, "run_times": {"this_property": ["Our DFT code, r²SCAN+rVV10 single point, 125 runs: from 14 s (18 atoms, 48 k-points) to 78 s (36 atoms, 24 k-points) on 16 vCPUs, summing to 71 min.", "Our DFT code, r²SCAN DFPT permittivity and Born charges with their ground state (18 atoms, 36 k-points, further k-points of its own for the field's response): 31 s on 16 vCPUs (AMD EPYC).", "phonopy, phonon spectrum and thermal properties from given force constants (18 atoms): 4 s on 4 vCPUs (AMD EPYC).", "phonopy, phonon density of states from given force constants (18 atoms): 2 s on 4 vCPUs (AMD EPYC).", "Together these used 19 vCPU-hours."]}}